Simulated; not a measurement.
{"formula": "Y2Rh2Si", "space_group": "C2/c", "property": "electric field gradients and quadrupole couplings", "method": {"name": "r²SCAN", "program": "dft", "known_error": "In our tests on 74 crystals, 83 quadrupole couplings of various elements lay typically 10% from the measured ones, and within 25% four times in five, though small ones can be far off."}, "notes": ["The gradients are for atoms at rest. Vzz is the tensor's principal value of largest size."], "caution": "Some of these results are doubtful; see the notes after them.", "structure": {"cell": {"a": 9.87, "b": 5.412, "c": 7.47, "beta": 102.77}, "sites": [["Y", "8f", 0.1489, 0.1375, 0.1491], ["Rh", "8f", 0.1268, 0.3698, 0.5046], ["Si", "4e", 0, 0.6259, 0.25]], "relaxed_in": "r²SCAN", "starting_structure": "a calculated one from the Alexandria database"}, "values": {"sites": {"Y": {"Vzz_1e21_V_per_m2": 7.39, "asymmetry": 0.91}, "Rh": {"Vzz_1e21_V_per_m2": 14.1, "asymmetry": 0.92, "Vzz_axis": "at 85° to its shortest bond (to Si)"}, "Si": {"Vzz_1e21_V_per_m2": -2.61, "asymmetry": 0.04}}}, "ground_state": {"method": "r²SCAN", "program": "dft", "energy_above_hull_meV_per_atom": 45, "magnetic_order": "none"}, "notes_on_the_results": {"notes": ["By Löwdin's projections, Rh's d orbitals hold 8.45 electrons, and dxy + dx²−y² − (dxz + dyz)/2 − dz² is −0.15, with z along the axis of Vzz. These counts move charge from anions to cations, so they compare only between sites with like neighbours, and to about 0.03 electron. A positive imbalance makes Vzz more positive, but uneven p orbitals, which aren't counted, often outweigh it.", "At Y and Si, a coarser mesh of k-points may change the gradient by up to a quarter, or by 0.04 × 10²¹ V/m² where it is small.", "Where the asymmetry is near 1, Vzz's sign and axis say little."]}, "run_times": {"this_property": ["r²SCAN single point with electric field gradients, 2 runs (10 atoms): 17 s (1,008 k-points) and 20 s (2,250 k-points) on 16 vCPUs (AMD EPYC).", "r²SCAN single point (10 atoms, 486 k-points): 16 s on 16 vCPUs (AMD EPYC).", "Together these used 14 vCPU-minutes."]}}